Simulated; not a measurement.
{"material": "an amorphous solid of 38.3% CaO, 18.5% Al₂O₃, 36.8% SiO₂, 6.5% MgO by moles", "nominal_atomic_percent": {"Al": 12.65, "Ca": 13.09, "Mg": 2.21, "O": 59.46, "Si": 12.59}, "how_its_cells_were_made": "The learned potential PET-MAD-S 1.6 cooled 6 melts of about 100 atoms (starting temperature 3700 to 4200 K) at 82 to 93 K/ps, with its pressure corrected to DFT's, to 45% of their starting temperature, and then to 300 K in a few ps. VASP, in r²SCAN+rVV10 without spin, then relaxed each glass's atoms and volume at 0 K. Springs kept the hot anions from pairing. So fast a quench leaves more disorder than a real glass has, and the composition may really crystallise or unmix.", "cells": 6, "density": {"method": "The volume that VASP's r²SCAN+rVV10 gave after the learned potential's quench.", "known_error": "It was 4% from the measured density (root mean square) in 45 oxide glasses and dense films.", "g_per_cm3": 2.84}, "thermal_conductivity": {"method": "Calculated by the harmonic theory of Allen and Feldman, in r²SCAN+rVV10 without spin, by our plane-wave PAW DFT code. That relaxed each cell's atoms again at its volume, to 0.003 eV/Å, and found its force constants by perturbation theory, at 500 eV and Γ. They were interpolated to 4×4×4 wavevectors, with the long-ranged forces of the Born charges. A mode's diffusivity sums its couplings to the others by the heat flux, and we gave that sum's delta function a Gaussian's standard deviation of 1.3 meV, which is four spacings of the lower half of the modes. The modes have Bose–Einstein statistics, and the structure is frozen at every temperature. Anharmonicity, the long free paths of sound waves, any electrons' heat and a film's interfaces are left out.", "known_error": "It usually reads low, and it failed its check on films. For about 55 bulk oxide glasses at room temperature, it gave a median 0.8 of the measured value, and 0.65 to 1.1 for eight in ten. About a quarter of those were measured as diffusivities, which we multiplied by our own heat capacities. For 19 oxide and nitride films the median was 0.8 too, but that range was 0.5 to 1.6, and it predicted the changes between one laboratory's films no better than assuming none. In–Zn and In–Ga–Zn oxides read 0.45 to 0.75, and no oxide of Hf or Zr could be checked. Other temperatures are nearly unchecked, and the cold values can be much lower still, as Si₃N₄'s was at 100 K.", "numerical_tests": "In tests on three to fourteen oxide cells each, other k-points, a higher cutoff or HSE06 moved the value at 300 K by under 2%. Twice the atoms moved Al₂O₃'s by 2%, and SiO₂'s by −1 ± 8%. VASP's force constants, with our own sum, agreed within 3% in two cells.", "cautions": ["Some of these results are doubtful; see the notes after them."], "at_300_k_w_per_m_k": 0.955, "its_standard_error_over_the_cells": 0.02, "by_cell_at_300_k_w_per_m_k": {"1": 0.987, "2": 0.916, "3": 0.978, "4": 0.871, "5": 1.01, "6": 0.972}, "thermal_diffusivity_at_300_k_mm2_per_s": 0.448, "by_temperature_w_per_m_k": {"100 K": 0.481, "150 K": 0.676, "200 K": 0.805, "250 K": 0.893, "300 K": 0.955, "400 K": 1.04, "500 K": 1.08, "600 K": 1.11}, "notes_on_the_results": {"cautions": ["In cells 1 and 6, some interpolated modes away from Γ are imaginary, and are left out."]}}, "minimum_thermal_conductivity": {"method": "Cahill and Pohl's formula, for comparison, with the speeds of sound from Voigt's averages of VASP's r²SCAN+rVV10 elastic constants. For those a learned potential proposed how the ions follow a strain.", "known_error": "For about 75 oxides and nitrides, the value at 300 K was a median 1.0 times the measured one, and 0.7 to 1.6 for eight in ten. Such cells' Young's moduli average about a fifth under the measured ones, so the speeds are probably a tenth low.", "longitudinal_and_transverse_speeds_km_per_s": [6.07, 3.4], "at_300_k_w_per_m_k": 1.1, "at_high_temperature_w_per_m_k": 1.3}, "thermodynamics": {"method": "Our harmonic sums over the same r²SCAN+rVV10 modes of our DFT code, at constant volume.", "known_error": "They weren't checked against measurements. They leave out anharmonicity, expansion, the glass transition and the configurational entropy.", "heat_capacity_j_per_g_k": {"100 K": 0.281, "150 K": 0.442, "200 K": 0.57, "250 K": 0.672, "300 K": 0.752, "400 K": 0.867, "500 K": 0.939, "600 K": 0.985}, "vibrational_entropy_at_300_k_j_per_k_and_mole_of_atoms": 16.2, "zero_point_energy_mev_per_atom": 86.2}, "vibrations": {"method": "Our sums over the same harmonic r²SCAN+rVV10 modes and Allen–Feldman diffusivities of our DFT code, with the cells pooled. A participation ratio is 1 where all atoms share a mode's energy equally.", "known_error": "They weren't checked against measurements. In four cells of various glasses, VASP's wavenumbers agreed within about 5 cm⁻¹ (root mean square). So small a cell describes the lowest band poorly, and overstates a localised mode's participation ratio.", "columns": ["per cent of the modes", "their mean diffusivity in mm²/s", "per cent of the conductivity at 300 K", "their mean participation ratio at Γ", "per cent of the infrared intensity at Γ, by the Born charges of every cell"], "by_wavenumber_per_cm": {"0 to 100": [5.4, 0.871, 15.4, 0.36, 0.6], "100 to 200": [15.4, 0.613, 30.2, 0.4, 3.8], "200 to 300": [16.3, 0.49, 23.6, 0.43, 7.1], "300 to 400": [13.9, 0.391, 14.5, 0.46, 9.8], "400 to 500": [11.6, 0.311, 8.3, 0.41, 10.3], "500 to 600": [8.0, 0.228, 3.5, 0.33, 6.5], "600 to 700": [6.1, 0.191, 1.8, 0.25, 6.2], "700 to 800": [5.4, 0.124, 0.8, 0.16, 9.0], "800 to 900": [5.1, 0.1, 0.5, 0.09, 15.7], "900 to 1000": [7.3, 0.16, 0.9, 0.15, 18.3], "1000 to 1100": [4.8, 0.192, 0.5, 0.11, 10.5], "1100 to 1200": [0.8, 0.162, 0.1, 0.04, 1.9], "1200 to 1300": [0.1, 0.038, 0.0, 0.02, 0.2]}}, "dielectric_response": {"method": "Perturbation theory in r²SCAN+rVV10 by our DFT code, on a shifted 2×2×2 mesh, with the ions' part from the harmonic modes at Γ. One soft mode can dominate that part in a cell, so these are medians over every cell.", "known_error": "These weren't themselves checked against measurements. In 356 oxide cells both constants were a median 2% above those of a method in VASP, whose static constant erred by about 25% against measured oxides. That one was 1.6 to 1.8 times too high for five of nine films with much La or Zr, and only 0.4 to 0.6 of the four highest measured constants, those of Nb₂O₅, SrTa₂O₆, LaLuO₃ and a bismuth borate.", "electronic_dielectric_constant": 2.68, "static_dielectric_constant": 8.82, "mean_born_charges_e": {"Al": 2.59, "Ca": 2.35, "Mg": 2.03, "O": -1.78, "Si": 3.01}}, "run_times": ["r²SCAN+rVV10 relaxation, perturbation theory with a field and Allen–Feldman sums in our DFT code, 6 runs (96 to 104 atoms): 393 to 492 s each on 16 vCPUs (AMD EPYC)."]}